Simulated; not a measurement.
{"formula": "La2AuZn5", "space_group": "Cmcm", "property": "relaxed structure and formation energy", "method": {"name": "r²SCAN", "program": "dft", "known_error": "On alloys and other crystals with few anions or none in our tests, it missed measured formation enthalpies by 0.05 eV per atom and volumes by 1.5% on average. Its competing phases and elements may have used any of our builds. Put on one zero, their energies agreed within 0.13 meV per atom in nine of ten, but about one magnetic run in fifty ended in another state."}, "notes": ["A learned potential took the relaxation's first steps, and DFT finished it. No distortion of lower symmetry was looked for, except any that an order of spins or orbitals brings, so the crystal may be unstable against one.", "The values with spin–orbit coupling rest on a further run, with no atom moved. All the others leave it out.", "The hull is built from a list of measured and predicted phases of these elements, in the same method. Most of those were relaxed by a learned potential and then loosely by DFT, which in a few left the potential's cell as it was.", "In our tests the cohesive energies of 22 transition metals missed by 0.4 eV per atom on average, and a compound carries its elements' errors in proportion.", "The states at the Fermi level are averaged over about 0.1 eV.", "A label such as La1 counts that element's sites, in the structure's order.", "The formation energy is relative to double hcp La, fcc Au and hcp Zn.", "Our list of phases has no other structure of this formula, so none was compared."], "values": {"formation_energy_eV_per_atom": -0.489, "energy_above_hull_meV_per_atom": 15, "cohesive_energy_eV_per_atom": 2.82, "band_gap_eV": 0.0, "states_at_fermi_level_per_eV_per_atom": 0.61, "unenhanced_sommerfeld_coefficient_mJ_per_K2_per_mol_of_atoms": 1.45, "density_g_per_cm3": 8.02, "volume_Å3_per_atom": 20.75, "magnetic_order": "none", "formation_energy_with_spin_orbit_eV_per_atom": -0.498, "band_gap_with_spin_orbit_eV": 0.0, "states_at_fermi_level_with_spin_orbit_per_eV_per_atom": 0.61, "dimensions_of_bonding": 3, "is_polar": false, "nearest_neighbours_Å": {"Zn–Zn": 2.52, "Au–Zn": 2.62, "La–Zn": 3.15}, "neighbours": {"La1": "10 Zn (2 at 3.23, 4 at 3.39 and 4 at 3.59 Å) and 4 Au at 3.29 Å", "La2": "13 Zn at 3.15 to 3.41 Å and 2 Au at 3.27 Å", "Au": "3 Zn (1 at 2.62 and 2 at 2.71 Å) and 6 La (2 at 3.27 and 4 at 3.29 Å)", "Zn1": "6 Zn (2 at 2.57 and 4 at 2.87 Å), 1 Au at 2.62 Å and 5 La (1 at 3.29 and 4 at 3.59 Å)", "Zn2": "6 Zn at 2.52 to 2.87 Å and 4 La (2 at 3.18, 1 at 3.23 and 1 at 3.29 Å)", "Zn3": "4 Zn (2 at 2.52, 1 at 2.57 and 1 at 2.81 Å), 1 Au at 2.71 Å and 5 La (2 at 3.15, 2 at 3.39 and 1 at 3.41 Å)"}, "lowest_mixture_of_other_formulas": [{"formula": "LaZn4", "space_group": "Cmcm", "share_of_atoms": 0.625, "formation_energy_eV_per_atom": -0.372, "structure_is_from": "the Materials Project"}, {"formula": "LaAuZn", "space_group": "Pnma", "share_of_atoms": 0.375, "formation_energy_eV_per_atom": -0.725, "structure_is_by_analogy": true}], "energy_above_that_mixture_meV_per_atom": 15}, "structure": {"cell": {"a": 4.384, "b": 16.662, "c": 9.088}, "sites": [["La", "4a", 0, 0, 0], ["La", "4c", 0, 0.2005, 0.25], ["Au", "4c", 0, 0.5547, 0.25], ["Zn", "4c", 0, 0.3977, 0.25], ["Zn", "8f", 0, 0.1841, 0.611], ["Zn", "8f", 0, 0.3447, 0.5157]], "relaxed_in": "r²SCAN", "before_relaxation": {"source": "a calculated one from the Alexandria database", "space_group": "Cmcm", "cell": {"a": 4.443, "b": 16.725, "c": 9.147}, "sites": [["La", "4a", 0, 0, 0], ["La", "4c", 0, 0.2008, 0.25], ["Au", "4c", 0, 0.5549, 0.25], ["Zn", "4c", 0, 0.3981, 0.25], ["Zn", "8f", 0, 0.1851, 0.6097], ["Zn", "8f", 0, 0.345, 0.5176]]}}, "notes_on_the_results": {"notes": ["The relaxed crystal is itself among the listed phases, one from Alexandria.", "No lower state came from starting with parallel or opposed spins."]}, "run_times": {"relaxation_and_ground_state": ["The learned potential PET-MAD, first guess at the structure, which DFT may not use (16 atoms): 9 s on 4 vCPUs (Intel Xeon).", "r²SCAN single point, 3 runs (16 atoms): from 19 s (120 k-points, light settings) to 35 s (48 k-points, spin-polarised) on 4 vCPUs (AMD EPYC), summing to 74 s.", "r²SCAN single point, 9 runs: from 11 s (16 atoms, 120 k-points, spin-polarised, light settings) to 31 s (32 atoms, 72 k-points, spin-polarised, light settings) on 16 vCPUs (AMD EPYC), summing to 2.9 min.", "r²SCAN relaxation, 2 runs (16 atoms, 4 steps): 12 s (108 k-points) and 24 s (270 k-points) on 16 vCPUs (AMD EPYC).", "r²SCAN single point with band energies (16 atoms, 160 k-points, bands at 142 k-points): 27 s on 16 vCPUs (AMD EPYC).", "r²SCAN single point with density of states (16 atoms, 80 k-points, 640-point k-mesh for the density of states): 19 s on 16 vCPUs (AMD EPYC).", "r²SCAN+SOC single point with density of states (16 atoms, 80 k-points, 640-point k-mesh for the density of states): 82 s on 16 vCPUs (AMD EPYC).", "Together these used 96 vCPU-minutes."]}}